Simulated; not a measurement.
{"formula": "Rb2BaNpO5", "space_group": "Immm", "property": "magnetic ground state among collinear orders", "method": {"name": "r²SCAN", "program": "dft", "known_error": "On compounds of Ce, Yb and the actinides in our tests, it told rightly whether a magnet has a net moment or is an antiferromagnet in 29 of 41, and gave moments to 30 of 43 that have no magnetic order."}, "notes": ["The moments are spins alone, and a site's is that within a sphere whose radius is about 0.4 of its atom's shortest bond.", "A label such as O2 counts that element's sites, in the structure's order.", "The values with spin–orbit coupling rest on a further run, with no atom moved and the spins started along c. All the others leave it out. A small change in an actinide's spin doesn't show that the coupling matters little.", "A partly filled 5f shell has several states in r²SCAN, and a calculation can end in one that is up to 0.1 eV per atom above the lowest, with another gap and another ranking of the magnetic orders.", "The moments on neptunium are the spins alone, without the orbital moment, which opposes the spin and is usually as large or larger. The real moments on neptunium, and their order, may be quite different, or they may vanish.", "r²SCAN puts the filled 5f levels of neptunium too high and the empty ones too low, so the real gap may be much wider than r²SCAN's, as it was by 1.5 to 2 eV in our tests of three dioxides.", "With spin–orbit coupling a gap in r²SCAN is usually too narrow, so it needn't be nearer the real one than the gap without."], "caution": "Some of these results are doubtful; see the notes after them.", "structure": {"cell": {"a": 4.269, "b": 6.084, "c": 13.389}, "sites": [["Rb", "4i", 0, 0, 0.2796], ["Ba", "2b", 0, 0.5, 0.5], ["Np", "2d", 0.5, 0, 0.5], ["O", "2c", 0.5, 0.5, 0], ["O", "8l", 0, 0.2598, 0.1045]], "relaxed_in": "r²SCAN", "starting_structure": "a calculated one from the Alexandria database"}, "values": {"magnetic_order": "antiferromagnetic", "kind_of_order_is_decided_in_this_method": true, "net_moment_μB_per_formula_unit": 0.0, "site_moments_μB": {"Np": [1.0, -1.0], "O2": [0.05, -0.05]}, "with_spin_orbit": {"sizes_of_spin_moments_μB": {"Np": 0.93}}, "without_it_on_the_same_k_points": {"sizes_of_spin_moments_μB": {"Np": 1.0}}, "list_of_orders": [{"order": "the ground state's order (spins opposed in all of the Np–Np pairs at 4.27 Å, all at 6.08 Å and half at 7.66 Å)", "energy_meV_per_magnetic_atom": -5.9}, {"order": "spins opposed in all of the Np–Np pairs at 4.27 Å, none at 6.08 Å and half at 7.66 Å", "energy_meV_per_magnetic_atom": -5.7}, {"order": "spins opposed in none of the Np–Np pairs at 4.27 Å, all at 6.08 Å and half at 7.66 Å", "energy_meV_per_magnetic_atom": -0.2}, {"order": "spins opposed in none of the Np–Np pairs at 4.27 Å, none at 6.08 Å and all at 7.66 Å", "energy_meV_per_magnetic_atom": -0.2}, {"order": "parallel spins", "energy_meV_per_magnetic_atom": 0}]}, "ground_state": {"method": "r²SCAN", "program": "dft", "energy_above_hull_meV_per_atom": 2}, "notes_on_the_results": {"notes": ["By their coarse meshes of k-points, the list's energies can be several meV off.", "Spins are opposed in all of the Np–Np pairs at 4.27 Å and in all at 6.08 Å. The spins form alternating (110) layers, 3.5 Å apart. The pairs that O bridges at over 140° are Np–O–Np at 4.27 Å (180°), all opposed.", "This is the lowest state found from six collinear starts. The list's distances and energies, per Np, are from rougher runs with fewer k-points, on the structure relaxed from parallel spins. With the full k-points, and relaxed only where that promised a gain, this state lies 5.9 meV per Np below parallel spins. Relaxing this order promised next to no gain, so its structure is the one to which the parallel start relaxed. The list leaves out the state without moments, which lies at +640."]}}